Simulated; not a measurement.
{"material": "amorphous La₇₁Zr₂₉ oxide", "nominal_atomic_percent": {"La": 26.84, "O": 62.19, "Zr": 10.96}, "how_its_cells_were_made": "The learned potential PET-MAD-S 1.6 cooled 6 melts of about 100 atoms (starting temperature 4000 to 4400 K) at 89 to 97 K/ps, with its pressure corrected to DFT's, to 45% of their starting temperature, and then to 300 K in a few ps. VASP, in r²SCAN+rVV10 without spin, then relaxed each glass's atoms and volume at 0 K. Springs kept the hot anions from pairing. So fast a quench leaves more disorder than a real glass has, and the composition may really crystallise or unmix.", "cell": "Number 4 of 6. One cell's values scatter about the glass's.", "atoms_in_the_cell": {"La": 28, "O": 64, "Zr": 11}, "structure": {"method": "A learned potential's quench, last relaxed in r²SCAN+rVV10 by our DFT code.", "cubic_cell_side_angstrom": 11.881, "positions_angstrom": {"La": [[11.42, 7.54, 5.35], [1.76, 3.13, 11.03], [1.52, 7.29, 10.9], [11.47, 0.13, 1.07], [1.48, 3.01, 3.82], [10.6, 8.37, 1.61], [1.11, 10.74, 4.17], [11.31, 4.85, 1.67], [7.31, 1.29, 5.84], [7.9, 4.86, 3.23], [4.5, 4.76, 5.42], [4.62, 6.11, 9.54], [8.85, 9.81, 4.5], [10.85, 9.99, 7.96], [5.04, 9.82, 4.04], [1.35, 1.61, 7.1], [5.85, 1.82, 10.67], [5.13, 10.06, 11.06], [3.92, 4.76, 1.32], [3.04, 8.62, 6.84], [7.16, 7.56, 6.44], [7.57, 4.33, 8.65], [10.02, 1.7, 8.87], [7.35, 0.21, 2.15], [9.88, 4.11, 6.09], [1.62, 5.27, 7.56], [1.6, 11.14, 10.16], [6.83, 7.8, 1.57]], "O": [[2.8, 9.44, 11.35], [8.45, 2.83, 4.36], [8.62, 9.18, 9.12], [4.0, 0.15, 9.96], [5.44, 9.81, 8.57], [9.55, 10.6, 1.15], [5.21, 0.11, 0.72], [3.7, 1.36, 7.05], [5.75, 0.27, 3.96], [1.28, 3.2, 8.8], [8.37, 2.63, 7.29], [6.04, 7.68, 11.06], [9.55, 8.48, 6.36], [10.95, 3.7, 3.68], [8.83, 7.16, 2.84], [8.6, 8.51, 11.82], [9.67, 1.55, 1.86], [3.01, 11.18, 2.5], [10.1, 4.17, 8.56], [3.12, 5.11, 3.48], [4.07, 10.94, 5.85], [9.16, 11.59, 7.92], [7.17, 2.08, 0.78], [11.32, 6.53, 0.02], [9.04, 4.34, 1.22], [11.13, 9.95, 10.4], [7.19, 10.18, 6.26], [8.85, 0.19, 4.23], [5.13, 7.87, 5.42], [0.66, 9.45, 6.27], [2.68, 7.43, 8.82], [5.4, 2.64, 5.37], [7.78, 5.48, 5.66], [8.76, 5.89, 10.27], [2.66, 8.84, 3.68], [2.86, 5.33, 11.05], [4.13, 5.49, 7.43], [9.89, 0.64, 11.11], [5.96, 5.67, 2.26], [1.8, 0.85, 0.16], [1.5, 3.8, 1.47], [7.14, 9.73, 2.93], [2.35, 3.66, 5.85], [3.97, 2.65, 0.18], [0.72, 9.84, 1.46], [8.2, 2.67, 10.21], [4.8, 9.14, 1.5], [6.82, 6.71, 8.53], [0.22, 6.7, 3.13], [11.54, 5.55, 6.38], [3.62, 2.11, 3.05], [1.99, 6.88, 5.56], [7.31, 11.07, 10.52], [11.07, 3.53, 11.31], [5.65, 4.01, 9.85], [2.54, 7.21, 1.47], [2.54, 10.57, 8.2], [10.99, 9.43, 3.77], [11.07, 1.96, 5.83], [6.28, 0.53, 8.07], [2.05, 0.9, 4.93], [0.2, 6.19, 9.32], [0.03, 0.84, 3.19], [0.07, 0.22, 8.59]], "Zr": [[2.15, 6.86, 3.52], [7.32, 10.69, 8.23], [4.3, 11.58, 7.97], [7.82, 7.62, 10.13], [10.19, 1.74, 3.91], [9.22, 10.49, 11.04], [2.75, 9.3, 1.54], [9.0, 2.61, 0.21], [10.65, 5.21, 10.18], [4.1, 1.11, 4.96], [3.54, 0.98, 1.37]]}}, "density": {"method": "The volume that VASP's r²SCAN+rVV10 gave after the learned potential's quench.", "known_error": "It was 4% from the measured density (root mean square) in 45 oxide glasses and dense films.", "g_per_cm3": 5.86}, "thermal_conductivity": {"method": "Calculated by the harmonic theory of Allen and Feldman, in r²SCAN+rVV10 without spin, by our plane-wave PAW DFT code. That relaxed the cell's atoms again at its volume, to 0.003 eV/Å, and found its force constants by perturbation theory, at 500 eV and Γ. They were interpolated to 4×4×4 wavevectors, with the long-ranged forces of the Born charges. A mode's diffusivity sums its couplings to the others by the heat flux, and we gave that sum's delta function a Gaussian's standard deviation of 0.84 meV, which is four spacings of the lower half of the modes. The modes have Bose–Einstein statistics, and the structure is frozen at every temperature. Anharmonicity, the long free paths of sound waves, any electrons' heat and a film's interfaces are left out.", "known_error": "It usually reads low, and it failed its check on films. For about 55 bulk oxide glasses at room temperature, it gave a median 0.8 of the measured value, and 0.65 to 1.1 for eight in ten. About a quarter of those were measured as diffusivities, which we multiplied by our own heat capacities. For 19 oxide and nitride films the median was 0.8 too, but that range was 0.5 to 1.6, and it predicted the changes between one laboratory's films no better than assuming none. In–Zn and In–Ga–Zn oxides read 0.45 to 0.75, and no oxide of Hf or Zr could be checked. Other temperatures are nearly unchecked, and the cold values can be much lower still, as Si₃N₄'s was at 100 K.", "at_300_k_w_per_m_k": 0.753, "along_x_y_and_z_at_300_k_w_per_m_k": [0.754, 0.719, 0.786], "by_temperature_w_per_m_k": {"100 K": 0.427, "150 K": 0.563, "200 K": 0.653, "250 K": 0.713, "300 K": 0.753, "400 K": 0.8, "500 K": 0.825, "600 K": 0.839}}, "dielectric_response": {"method": "Perturbation theory in r²SCAN+rVV10 by our DFT code, on a shifted 2×2×2 mesh, with the ions' part from the harmonic modes at Γ. One soft mode can dominate that part in a cell.", "known_error": "These weren't themselves checked against measurements. In 356 oxide cells both constants were a median 2% above those of a method in VASP, whose static constant erred by about 25% against measured oxides. That one was 1.6 to 1.8 times too high for five of nine films with much La or Zr, and only 0.4 to 0.6 of the four highest measured constants, those of Nb₂O₅, SrTa₂O₆, LaLuO₃ and a bismuth borate.", "electronic_dielectric_constant": 4.25, "static_dielectric_constant": 22.9, "mean_born_charges_e": {"La": 4.12, "O": -2.63, "Zr": 4.81}}, "run_times": ["r²SCAN+rVV10 relaxation, perturbation theory with a field and Allen–Feldman sums in our DFT code (103 atoms): 762 s on 16 vCPUs (AMD EPYC)."]}